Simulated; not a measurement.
{"formula": "BiSnTaO6", "space_group": "P-31c", "property": "elastic stiffness", "method": {"name": "r²SCAN, from the stresses under strains of about 1% with the atoms relaxed, at 0 K", "program": "dft", "known_error": "In our tests of r²SCAN on semiconductors and insulators without moments, the bulk modulus was typically 6% from the measured one (167 crystals), and the shear modulus 4%, mostly too high (57)."}, "notes": ["The constants are the independent ones, in Voigt's notation, with x along a and y in the plane of a and b.", "The first three moduli are a polycrystal's, as Hill's means of Reuss's and Voigt's bounds, and they give the sound speeds and the Debye temperature. The hydrostatic bulk modulus is a single crystal's, in the limit of zero pressure. The minimum conductivity is Cahill's estimate of what vibrations alone would carry in the same solid fully disordered, at high temperature, and isn't the crystal's.", "An elastically stable crystal can still have unstable vibrations.", "The values leave out spin–orbit coupling.", "The remaining notes are on the crystal's structure and ground state.", "With spin–orbit coupling a gap in r²SCAN is usually too narrow, so it needn't be nearer the real one than the gap without."], "structure": {"cell": {"a": 5.369, "c": 9.865}, "sites": [["Bi", "2b", 0, 0, 0], ["Sn", "2c", "1/3", "2/3", 0.25], ["Ta", "2d", "2/3", "1/3", 0.25], ["O", "12i", 0.0097, 0.3707, 0.6392]], "relaxed_in": "r²SCAN", "starting_structure": "a calculated one from the Alexandria database"}, "values": {"bulk_modulus_GPa": 146, "shear_modulus_GPa": 64.8, "young_modulus_GPa": 169, "poisson_ratio": 0.31, "elastically_stable": true, "elastic_constants_GPa": {"C11": 282, "C12": 136, "C13": 101, "C33": 156, "C44": 70.0, "C15": 19.4}, "density_g_per_cm3": 8.15, "hydrostatic_bulk_modulus_GPa": 137, "bulk_modulus_bounds_GPa": [137, 155], "shear_modulus_bounds_GPa": [61.6, 68.0], "universal_anisotropy_index": 0.65, "bulk_over_shear_modulus": 2.25, "young_moduli_along_x_y_z_GPa": [184, 184, 108], "linear_compressibilities_along_x_y_z_per_TPa": [1.23, 1.23, 4.82], "longitudinal_sound_speed_km_per_s": 5.34, "transverse_sound_speed_km_per_s": 2.82, "mean_sound_speed_km_per_s": 3.15, "debye_temperature_K": 392, "minimum_lattice_thermal_conductivity_W_per_m_K": 1.1}, "ground_state": {"method": "r²SCAN", "program": "dft", "energy_above_hull_meV_per_atom": 87, "magnetic_order": "none"}, "notes_on_the_results": {"notes": ["The remaining notes are on the crystal's structure and ground state.", "Without spin–orbit coupling, a wide gap in r²SCAN of an oxide of Bi is typically within about 10% of the measured edge of absorption."]}, "run_times": {"this_property": ["r²SCAN relaxation in a fixed cell for the elastic constants, 5 runs (18 atoms, 75 k-points): from 7 s (1 step) to 20 s (5 steps) on 16 vCPUs, summing to 59 s."]}}